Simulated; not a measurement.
{"formula": "Cr2VTe4", "space_group": "Cm", "property": "band gap", "method": {"name": "HSE06, without phonons or spin–orbit coupling", "program": "dft", "known_error": "In our tests HSE06 left no gap in two magnets that are measured to have one of about 1 eV or more."}, "notes": ["The calculation keeps the crystal's symmetry, so it could miss a gap that needs orbitals or charges to order, or atoms to pair.", "The remaining notes are on the crystal's structure and ground state.", "r²SCAN can give a metal moments that are too large, or that the real one lacks, and can choose the wrong order."], "caution": "The crystal's structure or ground state is in some doubt; see the notes after the results.", "structure": {"cell": {"a": 14.161, "b": 3.997, "c": 6.952, "beta": 117.6}, "sites": [["Cr", "2a", 0, 0, 0], ["Cr", "2a", 0.2618, 0, 0.2809], ["V", "2a", 0.5236, 0, 0.5677], ["Te", "2a", 0.1419, 0, 0.8324], ["Te", "2a", 0.3798, 0, 0.7339], ["Te", "2a", 0.6275, 0, 0.306], ["Te", "2a", 0.8954, 0, 0.2581]], "relaxed_in": "r²SCAN", "starting_structure": "a calculated one from the Alexandria database"}, "values": {"band_gap_eV": 0.0}, "ground_state": {"method": "r²SCAN", "program": "dft", "energy_above_hull_meV_per_atom": 21, "band_gap_eV": 0.0, "band_gap_with_spin_orbit_eV": 0.0, "magnetic_order": "ferromagnetic"}, "notes_on_the_results": {"notes": ["It isn't counted as a half-metal in HSE06: the minority spin has a gap of 1.13 eV, but the Fermi level lies at or beyond its lower edge.", "The remaining notes are on the crystal's structure and ground state.", "Another structure of this formula, one from the Materials Project in space group C2/m, lies 19 meV per atom below the crystal."]}, "run_times": {"this_property": ["HSE06 single point with band energies, 2 runs (7 atoms, 108 k-points, bands at 11 k-points, spin-polarised): 69 to 87 s each on 16 vCPUs (AMD EPYC).", "PBEsol+U single point, 6 runs (7 atoms, 16 k-points, spin-polarised): 5 to 9 s each on 4 vCPUs (AMD EPYC), summing to 46 s.", "PBEsol+U search for the lowest filling of the orbitals (7 atoms, 16 k-points, spin-polarised, light settings): 31 s on 4 vCPUs (AMD EPYC).", "Together these used 47 vCPU-minutes."]}}